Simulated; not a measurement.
{"formula": "Li6O(AsO4)I", "space_group": "F-43m", "property": "effective masses", "method": {"name": "r²SCAN without spin–orbit coupling or phonons, as the bare bands' conductivity masses, averaged over each edge's carriers at 300 K", "program": "The DFT code and BoltzTraP2 26.3.1", "known_error": "We have no test on bands as narrow as its holes', whose masses depend strongly on the functional, and whose real carriers often hop as small polarons, while in our tests the electrons' masses of 12 semiconductors were 8% off HSE06's."}, "notes": ["The distance to the next band is the least at one k-point, among the states within 0.1 eV of the edge.", "Spin–orbit coupling on its heavy atoms can change the masses markedly.", "The remaining notes are on the crystal's structure and ground state.", "The gap in r²SCAN is typically 20 to 30% too narrow, by our tests."], "caution": "The crystal's structure or ground state is in some doubt; see the notes after the results.", "structure": {"cell": {"a": 8.552}, "sites": [["Li", "24f", 0.2325, 0, 0], ["As", "4c", 0.25, 0.25, 0.25], ["O", "4a", 0, 0, 0], ["O", "16e", 0.3643, 0.3643, 0.3643], ["I", "4d", 0.75, 0.75, 0.75]], "relaxed_in": "r²SCAN", "starting_structure": "a calculated one, made by putting other elements into a structure from the Materials Project or the Crystallography Open Database and relaxing it with the learned potential PET-OMat"}, "values": {"electron_mass_mₑ": 0.54, "electron_density_of_states_mass_mₑ": 0.53, "effective_density_of_conduction_states_at_300_K_per_cm3": 9.8e+18, "conduction_bottom_at": "Γ", "distance_to_the_next_conduction_band_eV": 2.73, "hole_mass_mₑ": 9.8, "hole_density_of_states_mass_mₑ": 19, "effective_density_of_valence_states_at_300_K_per_cm3": 2e+21, "valence_top_at": "W", "distance_to_the_next_valence_band_eV": 0.0}, "ground_state": {"method": "r²SCAN", "program": "dft", "energy_above_hull_meV_per_atom": 23, "magnetic_order": "none"}, "notes_on_the_results": {"notes": ["The remaining notes are on the crystal's structure and ground state.", "The competing phase LiI in space group P6_3mc has its ions in tetrahedra, and isn't the usual form, which is rock salt."]}, "run_times": {"this_property": ["r²SCAN single point with band energies, 3 runs (13 atoms, 4×4×4 k-mesh): from 8 s (bands at 27 k-points) to 25 s (bands at 112 k-points) on 4 vCPUs (Intel Xeon), summing to 49 s.", "r²SCAN single point with band energies, 2 runs (13 atoms, 4×4×4 k-mesh, bands at 320 k-points): 13 to 34 s each on 16 vCPUs (Intel Xeon).", "BoltzTraP2, band interpolation and Boltzmann transport (13 atoms, 4 bands, 127 irreducible k-points): 4 s on 4 vCPUs (AMD EPYC).", "Together these used 16 vCPU-minutes."]}}